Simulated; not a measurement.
{"formula": "HoCu4Al8", "space_group": "I4/mmm", "property": "plasma frequency and Fermi velocity", "method": {"name": "r²SCAN", "program": "Our DFT code and BoltzTraP2 26.3.1", "known_error": "In our tests on 28 metals, its plasma frequencies missed the measured ones by 13% in the median and were mostly too high, most of all in the magnets Fe and FeSn, at 1.7 and 2.6 times the measured."}, "notes": ["BoltzTraP2 interpolated the bands from 1765 irreducible k-points. The sums over the Fermi surface are at 300 K, without spin–orbit coupling. The plasma frequency is Drude's, unscreened. All electrons are taken to have one mean free path λ, which isn't calculated. Correlations that make electrons heavier are left out.", "The remaining notes are on the crystal's structure and ground state.", "Ho is calculated as trivalent, with its 4f electrons held in the core, so their moment and levels are left out. Its PAW file is pslibrary's, regenerated with an added f projector that was set by agreement with VASP."], "values": {"plasma_frequency_eV": 4.43, "rms_fermi_velocity_1e5_m_per_s": 6.73, "resistivity_times_mean_free_path_1e-16_ohm_m2": 17.6, "lowest_plasma_frequency_eV": 4.37, "highest_plasma_frequency_eV": 4.54, "resistivity_times_mean_free_path_along_best_axis_1e-16_ohm_m2": 16.5, "resistivity_times_mean_free_path_along_worst_axis_1e-16_ohm_m2": 18.2}, "structure": {"cell": {"a": 8.729, "c": 5.083}, "sites": [["Ho", "2a", 0, 0, 0], ["Cu", "8f", 0.25, 0.25, 0.25], ["Al", "8i", 0.3481, 0, 0], ["Al", "8j", 0.2812, 0.5, 0]], "relaxed_in": "r²SCAN", "starting_structure": "a calculated one from the Materials Project"}, "ground_state": {"method": "r²SCAN", "program": "our DFT code", "energy_above_hull_meV_per_atom": 0, "magnetic_order_without_4f_moments": "none"}, "notes_on_the_results": {"notes": ["The plasma frequency is 4.37 eV in the ab plane and 4.54 along c, with a root mean square of 4.43. On their own k-mesh, these sums have 0.25 states per eV and atom at the Fermi level.", "The resistivity times λ is 18.2 × 10⁻¹⁶ Ω m² in the ab plane and 16.5 along c, with a harmonic mean of 17.6."]}, "run_times": {"this_property": ["Our DFT code, r²SCAN single point with band energies (13 atoms, 256 k-points, bands at 51 k-points): 14 s on 4 vCPUs (AMD EPYC).", "Our DFT code, r²SCAN single point with band energies, 9 runs (13 atoms, 256 k-points): from 9 s (bands at 120 k-points) to 28 s (bands at 320 k-points) on 16 vCPUs (AMD EPYC), summing to 2.6 min.", "BoltzTraP2, band interpolation and Boltzmann transport, 5 runs (13 atoms): from 8 s (7 bands, 51 irreducible k-points) to 28 s (7 bands, 1,765 irreducible k-points) on 4 vCPUs (AMD EPYC), summing to 67 s.", "Together these used 48 vCPU-minutes."]}}